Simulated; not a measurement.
{"material": "amorphous Si₇₃B₁₆Al₁₁ oxide", "family": "silicate glasses and oxynitrides", "design": {"base": "Si", "second": "Al", "second_percent": 11, "third": "B", "third_percent": 16, "fourth": null, "fourth_percent": 0, "nitrogen": 0}, "nominal_atomic_percent": {"Al": 3.84, "B": 5.58, "O": 65.1, "Si": 25.48}, "method": "One cell of this glass, which learned potentials quenched from the melt and DFT then relaxed. One cell's values scatter about the glass's. Springs kept the hot anions from pairing. So fast a quench leaves more disorder than a real glass has, and the composition may really crystallise or unmix. VASP then calculated the cells in r²SCAN+rVV10 at one k-point, without spin. A cell counts as relaxed if no force is over 0.15 eV/Å. A learned potential proposes how the ions follow a strain or a field, and directions in which it slides are pinned. That can leave one cell's modulus a fifth too high. The moduli are Voigt's averages, an upper bound. Neighbours are counted within 1.32 times the cation's usual distance to its three nearest anions, and their means are over the cations. The mean bond length averages each kind of bond's median. The formation energy is from the elements' crystals and molecules, whose runs had their own cutoff and k-meshes, with no correction. The electrons' responses are plain r²SCAN's. The spectrum is of independent electrons on a finer mesh, with the empty bands raised by HSE06's shift. Tauc's line is fitted where α is 30,000 to 200,000 per cm, and no gap is given where it ends well below the cells' lowest transitions. The index is at 633 nm, from ε∞ in a finite field, with that spectrum's dispersion.", "check_against_measurements": {"summary": "Against measurements on dense films and bulk glasses of oxides and oxynitrides, this method's mean error, and its root-mean-square error in a change, were: density 1% low and 5% (45 cases); Young's modulus 18% low and 21% (29 cases); index 1% high and 3% (34 cases); dielectric constant κ 3% low and 37% (76 cases); Tauc gap 13% low and 23% (31 cases, and 1 with no value). Over amorphous materials of all sorts, they were 1% high and 2% for 50 bond lengths, and 1% high and 13% for 53 coordination numbers. No formation energy or thermal conductivity was compared.", "properties": {"density": {"bar": "met", "least_change_taken_as_resolved": "12%"}, "Young's modulus": {"bar": "missed, with an error in a change of 21% (23% among films), against a bar of 11% and 64% for predicting no change", "least_change_taken_as_resolved": "26%"}, "refractive index": {"bar": "missed, with an error in a change of 4.1% among films, against a bar of 3.5% and 19% for predicting no change", "least_change_taken_as_resolved": "7%"}, "dielectric constant κ": {"bar": "missed, with an error in a change of 37% (45% among films), against a bar of 15% and 90% for predicting no change", "least_change_taken_as_resolved": "57%"}, "Tauc gap": {"bar": "missed, with an error in a change of 23%, against a bar of 9% and 39% for predicting no change", "least_change_taken_as_resolved": "26%"}, "mean bond length": {"bar": "missed, with an error in a change of 2.7% among films, against a bar of 2% and 22% for predicting no change", "least_change_taken_as_resolved": "4%"}, "mean coordination number": {"bar": "missed, with an error in a change of 13% (15% among films), against a bar of 10% and 69% for predicting no change", "least_change_taken_as_resolved": "17%"}}}, "atoms_in_the_cell": {"Al": 4, "B": 6, "O": 65, "Si": 25}, "density_g_per_cm3": 2.143, "youngs_modulus_gpa": 62.124, "mean_coordination": 3.829, "mean_bond_length_angstrom": 1.596, "formation_energy_ev_per_atom": -2.922, "bulk_modulus_gpa": 37.293, "shear_modulus_gpa": 25.412, "failures": [], "structure_from_the_learned_potential": {"cubic_cell_side_angstrom": 11.413, "positions_angstrom": {"Al": [[9.174, 4.78, 9.862], [7.807, 4.444, 1.192], [5.744, 11.346, 2.439], [8.845, 10.532, 6.52]], "B": [[1.39, 9.709, 5.767], [8.523, 10.855, 2.576], [7.072, 8.727, 7.917], [1.794, 5.684, 7.948], [4.024, 2.425, 9.367], [8.573, 3.581, 7.54]], "O": [[7.213, 7.479, 7.374], [3.189, 8.951, 8.115], [5.873, 9.285, 8.185], [2.395, 9.911, 4.844], [1.087, 0.035, 9.822], [4.668, 5.099, 10.526], [7.36, 2.422, 4.383], [1.564, 6.893, 8.551], [10.096, 0.074, 7.195], [4.736, 5.7, 3.521], [9.47, 9.118, 5.724], [10.888, 1.443, 0.615], [7.944, 2.521, 6.947], [8.066, 9.699, 3.102], [8.368, 5.691, 11.293], [6.096, 9.945, 1.486], [10.376, 6.584, 6.291], [3.205, 1.013, 5.316], [4.488, 10.329, 6.298], [2.54, 2.374, 1.988], [3.022, 1.617, 8.968], [0.48, 10.394, 0.696], [4.712, 10.948, 3.763], [7.633, 0.564, 2.641], [2.368, 4.938, 2.589], [4.818, 7.677, 6.411], [6.733, 6.245, 5.08], [6.701, 3.644, 0.122], [3.071, 5.207, 8.029], [8.544, 3.143, 2.045], [0.279, 1.275, 5.393], [4.362, 2.493, 10.698], [9.903, 3.598, 10.881], [4.09, 6.534, 1.141], [0.529, 3.859, 1.069], [7.984, 8.048, 1.103], [5.577, 1.768, 6.05], [10.303, 9.902, 10.089], [7.635, 0.13, 5.83], [0.946, 2.666, 10.238], [3.625, 7.51, 10.184], [4.498, 3.929, 1.477], [8.226, 9.571, 8.12], [8.114, 4.039, 8.719], [1.401, 8.898, 10.14], [0.5, 0.545, 2.866], [9.758, 1.639, 3.767], [6.16, 7.203, 10.883], [9.686, 10.935, 1.935], [8.584, 7.905, 9.951], [1.146, 10.658, 6.732], [3.703, 3.581, 6.114], [5.554, 5.277, 7.181], [4.436, 2.763, 3.806], [9.699, 4.11, 6.91], [0.794, 5.008, 7.339], [4.736, 3.203, 8.509], [7.132, 5.454, 2.444], [10.575, 8.465, 8.009], [6.22, 7.822, 3.089], [5.058, 1.321, 1.664], [0.685, 1.644, 7.846], [10.222, 5.764, 8.909], [0.655, 8.555, 5.74], [0.603, 3.122, 3.585]], "Si": [[2.433, 8.059, 9.239], [8.334, 2.065, 3.167], [1.431, 1.494, 9.245], [4.122, 2.421, 2.28], [10.6, 5.387, 7.388], [4.268, 4.321, 7.436], [11.124, 0.131, 1.519], [4.541, 9.054, 7.245], [7.762, 7.226, 11.162], [10.604, 8.182, 6.38], [11.361, 1.669, 3.913], [4.224, 2.267, 5.344], [1.482, 3.584, 2.32], [9.498, 8.929, 9.085], [7.04, 8.839, 2.164], [4.648, 6.639, 11.018], [6.285, 6.265, 3.523], [3.871, 5.371, 2.226], [5.174, 3.761, 11.263], [0.461, 10.146, 10.507], [6.075, 6.642, 6.499], [3.696, 10.893, 5.0], [11.223, 2.894, 11.381], [0.156, 0.535, 6.808], [7.179, 1.675, 5.839]]}}, "structure_relaxed_by_dft": {"cubic_cell_side_angstrom": 11.405, "positions_angstrom": {"Al": [[9.153, 4.779, 9.861], [7.808, 4.444, 1.185], [5.748, 11.351, 2.431], [8.833, 10.52, 6.519]], "B": [[1.394, 9.702, 5.776], [8.518, 10.852, 2.58], [7.068, 8.714, 7.918], [1.795, 5.667, 7.946], [4.028, 2.423, 9.362], [8.556, 3.569, 7.544]], "O": [[7.221, 7.468, 7.375], [3.186, 8.941, 8.084], [5.867, 9.263, 8.192], [2.402, 9.906, 4.855], [1.092, 0.039, 9.809], [4.67, 5.097, 10.518], [7.361, 2.433, 4.389], [1.56, 6.893, 8.516], [10.089, 0.051, 7.203], [4.734, 5.697, 3.527], [9.458, 9.105, 5.724], [10.88, 1.44, 0.613], [7.934, 2.499, 6.958], [8.064, 9.696, 3.117], [8.355, 5.691, 11.283], [6.106, 9.948, 1.486], [10.379, 6.566, 6.284], [3.193, 1.022, 5.313], [4.501, 10.338, 6.292], [2.541, 2.376, 1.974], [3.017, 1.627, 8.959], [0.482, 10.385, 0.69], [4.709, 10.961, 3.753], [7.623, 0.568, 2.651], [2.366, 4.933, 2.59], [4.838, 7.687, 6.382], [6.748, 6.23, 5.073], [6.705, 3.641, 0.113], [3.073, 5.197, 8.045], [8.534, 3.14, 2.039], [0.269, 1.248, 5.392], [4.353, 2.5, 10.697], [9.889, 3.595, 10.869], [4.087, 6.535, 1.139], [0.514, 3.853, 1.079], [7.983, 8.046, 1.109], [5.569, 1.763, 6.038], [10.3, 9.907, 10.073], [7.634, 0.125, 5.813], [0.944, 2.67, 10.234], [3.619, 7.5, 10.159], [4.498, 3.937, 1.476], [8.221, 9.567, 8.112], [8.087, 4.045, 8.717], [1.403, 8.896, 10.118], [0.504, 0.54, 2.863], [9.751, 1.634, 3.76], [6.152, 7.208, 10.88], [9.674, 10.934, 1.928], [8.568, 7.912, 9.946], [1.151, 10.648, 6.748], [3.71, 3.593, 6.113], [5.556, 5.284, 7.186], [4.425, 2.776, 3.802], [9.687, 4.091, 6.906], [0.792, 4.975, 7.351], [4.747, 3.201, 8.506], [7.116, 5.449, 2.426], [10.563, 8.447, 8.006], [6.219, 7.817, 3.089], [5.076, 1.34, 1.665], [0.668, 1.649, 7.846], [10.207, 5.754, 8.9], [0.651, 8.552, 5.745], [0.612, 3.11, 3.596]], "Si": [[2.429, 8.055, 9.212], [8.327, 2.068, 3.167], [1.43, 1.5, 9.238], [4.121, 2.428, 2.275], [10.595, 5.367, 7.381], [4.274, 4.324, 7.442], [11.116, 0.127, 1.516], [4.546, 9.054, 7.23], [7.754, 7.228, 11.161], [10.593, 8.167, 6.376], [11.355, 1.658, 3.916], [4.217, 2.276, 5.339], [1.479, 3.581, 2.323], [9.49, 8.928, 9.08], [7.041, 8.839, 2.173], [4.64, 6.638, 11.007], [6.284, 6.259, 3.518], [3.867, 5.378, 2.232], [5.174, 3.762, 11.262], [0.467, 10.145, 10.493], [6.086, 6.638, 6.489], [3.7, 10.898, 4.995], [11.211, 2.893, 11.374], [0.154, 0.528, 6.815], [7.172, 1.669, 5.837]]}}, "run_times": ["melt and quench on the learned potential PET-MAD-S 1.6 (with VASP's single points, to correct its pressure), 6 runs (98 to 103 atoms): 6,280 to 9,338 s each on 4 vCPUs (AMD EPYC).", "r²SCAN+rVV10 relaxation in VASP, 6 runs (98 to 103 atoms): 239 to 995 s each on 16 vCPUs (AMD EPYC, Intel Xeon).", "r²SCAN response to a field in VASP, 4 runs (98 to 103 atoms): 635 to 1,564 s each on 16 vCPUs (AMD EPYC, Intel Xeon).", "r²SCAN response to a field in VASP (again, by damped steps, as the Born charges had missed their sum rule), 2 runs (98 to 103 atoms): 983 to 3,842 s each on 16 vCPUs (AMD EPYC, Intel Xeon).", "r²SCAN+rVV10 force constants in VASP, 4 runs (98 to 103 atoms): 253 to 981 s each on 16 vCPUs (AMD EPYC).", "r²SCAN+rVV10 elastic constants in VASP, 6 runs (98 to 103 atoms): 817 to 1,053 s each on 16 vCPUs (AMD EPYC, Intel Xeon).", "HSE06 levels in VASP, 4 runs (98 to 103 atoms): 89 to 141 s each on 16 vCPUs (AMD EPYC, Intel Xeon).", "r²SCAN optical spectrum in VASP, 4 runs (98 to 103 atoms): 382 to 762 s each on 16 vCPUs (AMD EPYC, Intel Xeon)."]}